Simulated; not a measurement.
{"formula": "CuZn2F8", "space_group": "C2/m", "property": "magnetic ground state among collinear orders", "method": {"name": "r²SCAN", "program": "dft", "known_error": "On oxides and halides that come out as metals without a U in our tests, it told rightly whether a magnet has a net moment or is an antiferromagnet in 25 of 44, and gave moments to 32 of 38 that have no magnetic order. Its competing phases and elements may have used one too. Put on one zero, their energies agreed within 0.13 meV per atom in nine of ten, but about one magnetic run in fifty ended in another state."}, "notes": ["The moments are spins alone, and a site's is that within a sphere whose radius is about 0.4 of its atom's shortest bond.", "A label such as F1 counts that element's sites, in the structure's order.", "The polarisation is averaged over about 0.1 eV.", "Without a U, r²SCAN can turn an insulating oxide or halide with moments into a metal.", "r²SCAN can give a metal moments that are too large, or that the real one lacks, and can choose the wrong order."], "caution": "Some of these results are doubtful; see the notes after them.", "values": {"magnetic_order": "ferromagnetic", "kind_of_order_is_decided_in_this_method": false, "net_moment_μB_per_formula_unit": 1.0, "magnetisation_T": 0.095, "site_moments_μB": {"Cu": 0.95, "Zn": -0.09, "F1": 0.06, "F2": -0.05, "F3": 0.05}, "spin_polarisation_at_fermi_level_percent": 100, "whole_band_gap_of_the_insulating_spin_eV": 1.47, "list_of_orders": [{"order": "parallel spins", "energy_meV_per_magnetic_atom": 0}, {"order": "spins opposed in all of the Cu–Cu pairs at 4.32 Å and none at 5.46 Å", "energy_meV_per_magnetic_atom": 1.3}, {"order": "spins opposed in half of the Cu–Cu pairs at 4.32 Å and half at 5.46 Å", "energy_meV_per_magnetic_atom": 28}, {"order": "spins opposed in none of the Cu–Cu pairs at 4.32 Å and all at 5.46 Å", "energy_meV_per_magnetic_atom": 78}]}, "structure": {"cell": {"a": 8.801, "b": 6.475, "c": 4.318, "beta": 90.92}, "sites": [["Cu", "2a", 0, 0, 0], ["Zn", "4i", 0.3754, 0, 0.7455], ["F", "4i", 0.1607, 0, 0.7293], ["F", "4i", 0.4034, 0, 0.26], ["F", "8j", 0.1077, 0.203, 0.2173]], "relaxed_in": "r²SCAN", "starting_structure": "a calculated one from the Alexandria database"}, "ground_state": {"method": "r²SCAN", "program": "dft", "energy_above_hull_meV_per_atom": 71}, "notes_on_the_results": {"notes": ["By their coarse meshes of k-points, the list's energies can be several meV off.", "The magnetic order is undecided, since the lowest states are too close to rank with confidence. One of them has opposed spins and no net moment, and the values are for another.", "This is the lowest state found from eight collinear starts. The list's distances and energies, per Cu, are from rougher runs with fewer k-points, on the structure relaxed from parallel spins. With the full k-points, and relaxed only where that promised a gain, the best other state lies 2.1 meV per Cu higher. The list leaves out further states, from +79 up.", "The ground state's Fermi level lies about 0.4 eV below a gap of about 0.7 eV, with 1 hole between them for every 11 atoms. It is a half-metal, with its gap in the minority spin."]}}